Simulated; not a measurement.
{"formula": "La2WTe6O18", "space_group": "P3c1", "property": "orbital make-up of the electronic states", "method": {"name": "r²SCAN+rVV10, with Löwdin's projections of the states", "program": "our DFT code", "known_error": "In our tests on 61 crystals, our DFT code and VASP agreed within 0.05 eV on a centre and 1 point on a share nine times in ten, but another choice of orbitals often changes a share by 10 to 60% of itself, and typically moves a centre by 0.1 eV, or by 0.3 for an early metal's d and 0.7 for a metal's p."}, "notes": ["Our DFT code projects the states on free atoms' orbitals, made orthogonal by Löwdin's method, and our own script averages over energy, so counts and shares are approximate.", "A shell's centre is the mean energy of the middle 80% of its filled states, over all its element's atoms, and its marks are the means around their 10% and 90% points. Its count includes its share of the bonds, so a formally empty shell has one too.", "What a shell has below the lowest energy that is counted, as in the 2s bands of N, O and F, is left out, so its count can be short.", "Energies are from the valence-band top, and states are counted down to −12 eV, or −17 for Te 5s. A shell may have gaps between its marks, so its centre is a mean and needn't be a level. Weight in a distant band can pull a mark far out, and the centre too.", "The shares of the highest filled and the lowest empty state are means over any states that are degenerate with them. Those within 0.3 eV can differ, since a flatter band nearby can outweigh that state.", "The rest of the states lies in shells that aren't named, such as most elements' outer s, or in no orbital, as between the atoms. Most metals' empty p shells aren't projected on, so their neighbours' counts and shares take in part of that weight.", "The d shell of La is wide enough to take in part of the neighbours' states, so its weight in the filled states can be too high.", "The f shell of La is empty in the free atom, so its count is mixed in from other states, and its weight in the filled states depends much on the projection.", "These states are calculated without spin–orbit coupling, which would split Te 5p and W 5d.", "The remaining notes are on the crystal's structure and ground state.", "The gap in r²SCAN+rVV10 is typically 20 to 30% too narrow, by our tests."], "values": {"filled_shells": {"La 5d": {"electrons_per_atom": 1.1, "centre_eV": -3.35, "lower_mark_eV": -5.4, "upper_mark_eV": -1.5}, "La 4f": {"electrons_per_atom": 0.2, "centre_eV": -2.35, "lower_mark_eV": -4.8, "upper_mark_eV": -0.9}, "W 5d": {"electrons_per_atom": 3.1, "centre_eV": -4.23, "lower_mark_eV": -5.1, "upper_mark_eV": -2.7}, "Te 5s": {"electrons_per_atom": 1.4, "centre_eV": -8.14, "lower_mark_eV": -10.9, "upper_mark_eV": -0.7}, "Te 5p": {"electrons_per_atom": 1.9, "centre_eV": -4.42, "lower_mark_eV": -6.9, "upper_mark_eV": -1.0}, "O 2p": {"electrons_per_atom": 4.9, "centre_eV": -2.75, "lower_mark_eV": -5.9, "upper_mark_eV": -0.9}}, "shares_within_0.3_eV_of_the_valence_band_top_percent": {"O 2p": 66, "Te 5p": 15, "Te 5s": 14, "La 5d": 1, "the rest": 3}, "shares_within_0.3_eV_of_the_conduction_band_bottom_percent": {"Te 5p": 60, "O 2p": 18, "Te 5s": 2, "La 5d": 2, "La 4f": 1, "W 5d": 1, "the rest": 17}, "shares_of_the_highest_filled_state_percent": {"O 2p": 66, "Te 5s": 14, "Te 5p": 14, "La 5d": 1, "the rest": 4}, "shares_of_the_lowest_empty_state_percent": {"Te 5p": 61, "O 2p": 16, "Te 5s": 2, "La 5d": 2, "La 4f": 1, "W 5d": 1, "the rest": 17}}, "structure": {"cell": {"a": 6.794, "c": 20.144}, "sites": [["La", "2a", 0, 0, 0], ["La", "2b", "1/3", "2/3", 0.0136], ["W", "2c", "2/3", "1/3", 0.0349], ["Te", "6d", 0.0307, 0.3339, 0.1717], ["Te", "6d", 0.0344, 0.3324, 0.8416], ["O", "2a", 0, 0, 0.3497], ["O", "2b", "1/3", "2/3", 0.1544], ["O", "2c", "2/3", "1/3", 0.1243], ["O", "6d", 0.0482, 0.2979, 0.0803], ["O", "6d", 0.0918, 0.4295, 0.3166], ["O", "6d", 0.0949, 0.3624, 0.9316], ["O", "6d", 0.2414, 0.0044, 0.6953], ["O", "6d", 0.4228, 0.0848, 0.5044]], "relaxed_in": "r²SCAN+rVV10", "starting_structure": "a calculated one from the Alexandria database"}, "ground_state": {"method": "r²SCAN+rVV10", "program": "our DFT code", "energy_above_hull_meV_per_atom": 3, "magnetic_order": "none"}, "run_times": {"this_property": ["Our DFT code, r²SCAN+rVV10 single point with density of states (54 atoms, 75 k-points, 300-point k-mesh for the density of states): 3.3 min on 16 vCPUs (AMD EPYC)."]}}